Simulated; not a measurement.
{"formula": "Ti5AlSn2", "space_group": "I4/mcm", "property": "relaxed structure and formation energy", "method": {"name": "r²SCAN", "program": "dft", "known_error": "On alloys and other crystals with few anions or none in our tests, it missed measured formation enthalpies by 0.05 eV per atom and volumes by 1.5% on average. Its competing phases and elements may have used any of our builds. Put on one zero, their energies agreed within 0.13 meV per atom in nine of ten, but about one magnetic run in fifty ended in another state."}, "notes": ["A learned potential took the relaxation's first steps, and DFT finished it. No distortion of lower symmetry was looked for, except any that an order of spins or orbitals brings, so the crystal may be unstable against one.", "The values with spin–orbit coupling rest on a further run, with no atom moved and the spins started along c. All the others leave it out.", "The hull is built from a list of measured and predicted phases of these elements, in the same method. Most of those were relaxed by a learned potential and then loosely by DFT, which in a few left the potential's cell as it was.", "In our tests the cohesive energies of 22 transition metals missed by 0.4 eV per atom on average, and a compound carries its elements' errors in proportion.", "The states at the Fermi level are averaged over about 0.1 eV.", "A label such as Ti1 counts that element's sites, in the structure's order.", "The formation energy is relative to ω-Ti (lower in r²SCAN than its usual form), fcc Al and grey Sn.", "Our list of phases has no other structure of this formula, so none was compared.", "r²SCAN puts grey tin, the reference for Sn, about 0.1 eV per atom too far below white tin, the metal (against the real difference in Mehl et al., arXiv:2010.07168). So a metal's formation energy can be about 0.1 eV too high for each Sn atom, as our fit to measured intermetallics also finds, with a wide scatter. That changes its energy above the hull only where elemental Sn is a competing phase.", "r²SCAN can give a metal moments that are too large, or that the real one lacks, and can choose the wrong order."], "caution": "Some of these results are doubtful; see the notes after them.", "values": {"formation_energy_eV_per_atom": -0.411, "energy_above_hull_meV_per_atom": 0, "cohesive_energy_eV_per_atom": 4.6, "band_gap_eV": 0.0, "states_at_fermi_level_per_eV_per_atom": 0.87, "unenhanced_sommerfeld_coefficient_mJ_per_K2_per_mol_of_atoms": 2.04, "density_g_per_cm3": 5.78, "volume_Å3_per_atom": 18.08, "magnetic_order": "antiferromagnetic", "kind_of_order_is_decided_in_this_method": false, "net_moment_μB_per_formula_unit": 0.0, "formation_energy_with_spin_orbit_eV_per_atom": -0.412, "band_gap_with_spin_orbit_eV": 0.0, "states_at_fermi_level_with_spin_orbit_per_eV_per_atom": 0.87, "dimensions_of_bonding": 3, "is_polar": false, "nearest_neighbours_Å": {"Al–Al": 2.57, "Ti–Ti": 2.57, "Ti–Al": 2.76, "Ti–Sn": 2.78}, "neighbours": {"Ti1": "10 Ti (2 at 2.57 and 8 at 3.35 Å) and 4 Sn at 2.78 Å", "Ti2": "2 Al at 2.76 Å, 4 Sn (2 at 2.82 and 2 at 3.01 Å) and 9 Ti at 3.02 to 3.46 Å", "Al": "2 Al at 2.57 Å and 8 Ti at 2.76 Å", "Sn": "10 Ti (2 at 2.78, 4 at 2.82 and 4 at 3.01 Å)"}, "shortest_distances_of_other_pairs_Å": {"Sn–Sn": 3.63}, "lowest_mixture_of_other_formulas": [{"formula": "Ti2Sn", "space_group": "P6_3/mmc", "share_of_atoms": 0.75, "formation_energy_eV_per_atom": -0.382, "structure_is_from": "the Materials Project"}, {"formula": "TiAl", "space_group": "P4/mmm", "share_of_atoms": 0.25, "formation_energy_eV_per_atom": -0.444, "structure_is_from": "the Materials Project"}], "energy_above_that_mixture_meV_per_atom": -14}, "structure": {"cell": {"a": 10.602, "c": 5.148}, "sites": [["Ti", "4b", 0, 0.5, 0.25], ["Ti", "16k", 0.0746, 0.2182, 0], ["Al", "4a", 0, 0, 0.25], ["Sn", "8h", 0.1646, 0.6646, 0]], "relaxed_in": "r²SCAN", "before_relaxation": {"source": "a guess, made by putting other elements into another crystal's structure, and relaxing or resizing it with learned potentials", "space_group": "I4/mcm", "cell": {"a": 10.561, "c": 5.175}, "sites": [["Ti", "4b", 0, 0.5, 0.25], ["Ti", "16k", 0.0756, 0.218, 0], ["Al", "4a", 0, 0, 0.25], ["Sn", "8h", 0.1643, 0.6643, 0]]}}, "notes_on_the_results": {"notes": ["The relaxed crystal is itself among the listed phases, one built by analogy with a form of Nb₅GaSn₂.", "The magnetic order is undecided, since the lowest states are too close to rank with confidence."]}, "run_times": {"relaxation_and_ground_state": ["The learned potential PET-MAD, first guess at the structure, which DFT may not use (16 atoms): 10 s on 4 vCPUs (AMD EPYC).", "r²SCAN single point, 5 runs (16 atoms): from 14 s (160 k-points, light settings) to 67 s (160 k-points, spin-polarised, light settings) on 4 vCPUs (AMD EPYC), summing to 2.7 min.", "r²SCAN single point, 64 runs (spin-polarised): from 16 s (32 atoms, 80 k-points, light settings) to 2.1 min (16 atoms, 160 k-points, light settings) on 16 vCPUs (AMD EPYC), summing to 44 min.", "r²SCAN relaxation, 4 runs (spin-polarised): from 14 s (16 atoms, 160 k-points, 2 steps) to 35 s (32 atoms, 72 k-points, 5 steps) on 16 vCPUs (AMD EPYC), summing to 1.8 min.", "r²SCAN single point, 10 runs (16 atoms, 160 k-points, spin-polarised, light settings): 87 s to 5.8 min each on 16 vCPUs (AMD EPYC), summing to 27 min.", "r²SCAN single point with band energies (32 atoms, 160 k-points, bands at 66 k-points, spin-polarised): 95 s on 16 vCPUs (AMD EPYC).", "r²SCAN single point with density of states (32 atoms, 32 k-points, 256-point k-mesh for the density of states, spin-polarised): 35 s on 16 vCPUs (AMD EPYC).", "r²SCAN+SOC single point with density of states (32 atoms, 32 k-points, 256-point k-mesh for the density of states): 2.5 min on 16 vCPUs (AMD EPYC).", "Together these used 21 vCPU-hours."]}}